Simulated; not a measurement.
{"formula": "LiAlS2", "space_group": "Pna2_1", "property": "relaxed structure and formation energy", "method": {"name": "r²SCAN", "program": "dft", "known_error": "On compounds other than oxides and halides in our tests, it missed measured formation enthalpies by 0.06 eV per atom and volumes by 1.6% on average. Its competing phases and elements may have used any of our builds. Put on one zero, their energies agreed within 0.13 meV per atom in nine of ten, but about one magnetic run in fifty ended in another state."}, "notes": ["A learned potential took the relaxation's first steps, and DFT finished it. No distortion of lower symmetry was looked for, except any that an order of spins or orbitals brings, so the crystal may be unstable against one.", "The hull is built from a list of measured and predicted phases of these elements, in the same method. Most of those were relaxed by a learned potential and then loosely by DFT, which in a few left the potential's cell as it was.", "A label such as S1 counts that element's sites, in the structure's order.", "The formation energy is relative to bcc Li, fcc Al and orthorhombic S₈.", "The relaxed crystal is itself among the listed phases, one from the Materials Project.", "The gap in r²SCAN is typically 20 to 30% too narrow, by our tests."], "structure": {"cell": {"a": 6.509, "b": 7.871, "c": 6.21}, "sites": [["Li", "4a", 0.0846, 0.1225, 0], ["Al", "4a", 0.0737, 0.626, 0.0046], ["S", "4a", 0.0639, 0.6134, 0.3687], ["S", "4a", 0.0957, 0.1392, 0.3933]], "relaxed_in": "r²SCAN", "before_relaxation": {"source": "a calculated one from the Materials Project", "space_group": "Pna2_1", "cell": {"a": 6.496, "b": 7.856, "c": 6.205}, "sites": [["Li", "4a", 0.0834, 0.1223, 0], ["Al", "4a", 0.0738, 0.6261, 0.0036], ["S", "4a", 0.0644, 0.6135, 0.3677], ["S", "4a", 0.0952, 0.1387, 0.3925]]}}, "values": {"formation_energy_eV_per_atom": -1.475, "energy_above_hull_meV_per_atom": 0, "cohesive_energy_eV_per_atom": 4.24, "band_gap_eV": 4.77, "gap_is_direct": false, "least_direct_gap_eV": 4.88, "density_g_per_cm3": 2.05, "volume_Å3_per_atom": 19.88, "magnetic_order": "none", "dimensions_of_bonding": 3, "is_polar": true, "nearest_neighbours_Å": {"Al–S": 2.25, "Li–S": 2.43}, "neighbours": {"Li": "4 S (2 at 2.43, 1 at 2.45 and 1 at 2.46 Å) [LiS₄ tetrahedron, angles 107 to 116°]", "Al": "4 S (1 at 2.25 and 3 at 2.26 Å) [AlS₄ tetrahedron]", "S1": "2 Al at 2.25 and 2.26 Å and 2 Li at 2.43 Å", "S2": "2 Al at 2.26 Å and 2 Li at 2.45 and 2.46 Å"}, "shortest_distances_of_other_pairs_Å": {"Li–Al": 3.74, "Al–Al": 3.79, "Li–Li": 3.82}, "lowest_mixture_of_other_formulas": [{"formula": "LiAl5S8", "space_group": "F-43m", "share_of_atoms": 0.583, "formation_energy_eV_per_atom": -1.305, "structure_is_from": "Alexandria"}, {"formula": "Li5AlS4", "space_group": "Pmmn", "share_of_atoms": 0.417, "formation_energy_eV_per_atom": -1.5, "structure_is_by_analogy": true}], "energy_above_that_mixture_meV_per_atom": -89}, "notes_on_the_results": {"notes": ["Through its 4 S, Li shares corners with 4 Li (Li–S–Li 102 to 104°) and 8 Al. Through its 4 S, Al shares corners with 8 Li and 4 Al (Al–S–Al 114 to 115°).", "Another structure of this formula, one built by analogy with a form of LiAlTe₂, in space group I-42d, lies 2 meV per atom above the crystal, which counts as a tie, and has nearly the same volume.", "No moments survive from a start with parallel spins.", "The band gap is indirect, from Γ to a point near k = (0.42, 0.08, 0.33). The least direct gap lies at a point near k = (0, 0, 0.32). Here k is in the reciprocal axes of the conventional cell."]}, "run_times": {"relaxation_and_ground_state": ["The learned potential PET-MAD, first guess at the structure, which DFT may not use (16 atoms): 13 s on 4 vCPUs (AMD EPYC).", "r²SCAN single point, 2 runs (16 atoms): 11 s (120 k-points) and 26 s (36 k-points, spin-polarised) on 4 vCPUs.", "r²SCAN relaxation (16 atoms, 36 k-points, 4 steps): 14 s on 4 vCPUs (Intel Xeon 6975P-C).", "r²SCAN single point with band energies, 2 runs (16 atoms, 36 k-points): 8 s (bands at 7 k-points) and 17 s (bands at 56 k-points) on 4 vCPUs (Intel Xeon 6975P-C).", "r²SCAN single point with band energies (16 atoms, 36 k-points, bands at 51 k-points): 10 s on 16 vCPUs (AMD EPYC).", "Together these used 8.6 vCPU-minutes."]}}